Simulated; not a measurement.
{"step": "Hf(N(CH3)2)N* → HfN* + N(CH3)2*", "face": "HfN(100)", "about": "Part of a network of reactions for the thermal atomic layer deposition of HfN on itself. The slab was cut from the crystal at rev-vdW-DF2's lattice (a = 4.529 Å), and is 6.9 Å thick, with its lowest 50% of atoms held and Hf and N outermost. In rev-vdW-DF2 it had the lowest surface energy of 6 endings with the film's own formula, of 6 low-index faces that aren't polar, each in its smallest cell. In rev-vdW-DF2's tests of this slab with Cl, CO and an adatom, a finer k-mesh than the energies' moved an energy of adsorption by up to 0.02 eV (1.1%), a wider cell (where the site was the same) by 0.01 eV (0.6%), and more held layers by 0.07 eV (3.0%), where the percentages are of those energies' mean size. Its low work function can bring the program's warning of density in the vacuum, but 7.5 Å more vacuum moved the energies of NH₃, NH₂ and Br by at most 0.001 eV (0.1% of their binding). Vibrations are taken on a rigid slab, so by the reduced mass the stretch of a bond to one of its N, other than H's, can be a quarter or more too low.", "method": "Plane-wave PAW DFT in our DFT code. rev-vdW-DF2 made the structures and vibrations, from starts that learned potentials proposed, and r²SCAN+rVV10, optB88-vdW and RPBE are single points on those structures. optB88-vdW is close kin to rev-vdW-DF2, so their agreement shows little, and RPBE has no dispersion, so it binds large fragments too weakly. A star marks what is adsorbed. Each fragment is alone in its cell on a clean face, where a film that grows is crowded and rough. Energies are electronic, with no zero-point energy unless they say so. The slab is Hf40N40, with its lowest 40 atoms held, in a cell of 1.03 nm² by 25 Å, with a dipole correction. Its k-mesh is 2×2 shifted for structures and 3×3 for energies, which are extrapolated from a Gaussian smearing of 0.2 eV. Each energy had a search for lower electronic states. rev-vdW-DF2's also tested for a magnet, and the other methods have spin only where it found one. Wavenumbers are with the slab held still, so by the reduced mass the stretch of a bond to one of its atoms is too low, by up to about half where that atom is much the lighter. Reactants and products are each at their lowest found, and apart, from runs that aren't among those timed here. Atoms count as bonded within 1.22 times the sum of their covalent radii plus 0.1 Å, and hollows of different stacking aren't told apart.", "search": "The learned potential PET-MAD began 18 scans and 40 guesses with the bonds half made, and refined the lowest, which it also tried at 24 other places. Another learned potential climbed from 32 copies of the lowest tops. DFT tried 1 of the lowest paths, and a lower one may exist. Moves between sites and conformers are taken to be faster than the step. One calculator jumped between all these structures, which is the likely cause of any warning on its trajectory's energy.", "known_errors": ["Against 15 barriers of small molecules on Ru, Rh, Ir and NiAl, derived from measurements (three are those of functionals that match molecular beams, one of them RPBE), the mean absolute error was 0.41 eV (46% of the mean size) in rev-vdW-DF2, 0.50 (55%) in r²SCAN+rVV10, 0.35 (39%) in optB88-vdW and 0.16 (18%) in RPBE. On average rev-vdW-DF2 put the 7 from the gas 0.56 eV (77%) too low, the 5 splittings on the surface 0.29 eV (31%) too low and the 3 recombinations 0.28 eV (22%) too high. In rev-vdW-DF2, 29 differences between them of over 0.2 eV (0.87 on average) were 58% off, and 86% had the right sign. So rev-vdW-DF2 missed our pass mark (0.2 eV and 25%, with differences under 50% off and 85% right in sign). RPBE met it. Trends between faces are barely tested. No measured case had a halogen, a precursor or a large ligand, or was on Mo or a silicide.", "In all 26 whole reactions that were checked against tabulated enthalpies (of metal halides, carbonyls and RuO₄), all four methods put the way from the gaseous precursor to the film too far uphill, by a mean 1.6 to 1.9 eV a molecule (47% to 57% of the mean size). Their spread doesn't show this error, and how it's shared among the steps is unknown.", "A random 162 steps were searched again on PET-MAD alone, about three times as hard and from another seed. In rev-vdW-DF2 its top was over 0.1 eV lower (about 14% of a typical barrier) in 24, and that much higher in 11. Only 10 of the lower ones were converged saddles that lead to the products, and those were at most 0.5 eV lower.", "As a test of the program alone, VASP made r²SCAN+rVV10 single points on the same structures for 1099 steps of smaller fragments without spin. Its barriers differed from our DFT code's by a mean 0.004 eV (0.6% of their mean size), and by at most 0.03."], "outcome": "The top is a saddle that was converged on DFT's forces, with a negative curvature along its mode. DFT relaxations from its two sides gave the structures before and after it. Those could stop at 0.05 eV/Å, so either may be a shelf and no true minimum.", "top_above_the_reactants_eV": {"rev-vdW-DF2": 0.94, "r²SCAN+rVV10": 0.97, "optB88-vdW": 0.91, "RPBE": 0.86, "range": "0.11 eV, 12% of their mean size (0.06 eV without RPBE)"}, "reaction_energy_eV": {"rev-vdW-DF2": 0.63, "r²SCAN+rVV10": 0.68, "optB88-vdW": 0.58, "RPBE": 0.31, "range": "0.37 eV, 67% of their mean size (0.10 eV without RPBE)", "signs": "agree"}, "rates": {"about": "By transition-state theory, at kT/h over the highest in free energy of the top and the two sides, with no tunnelling, diffusion or count of equivalent paths. Where two fragments meet, a constant is per site, and is to be multiplied by both coverages. The adsorbate's atoms vibrate harmonically on a rigid slab, with imaginary modes and those under 50 cm⁻¹ raised to that, which understates the entropy of what is loosely bound.", "°C": [200, 300, 400], "forward": {"rev-vdW-DF2_zero_point_change_to_the_top_eV": -0.04, "rev-vdW-DF2_prefactor_over_the_top_at_300_°C_per_s": "5.7e+12", "log10_rate_constant_per_s": {"rev-vdW-DF2": [3.2, 4.9, 6.1], "r²SCAN+rVV10": [2.8, 4.6, 5.8], "optB88-vdW": [3.6, 5.2, 6.3], "RPBE": [4.0, 5.6, 6.6], "range": [1.2, 1.0, 0.8], "range_without_RPBE": [0.8, 0.6, 0.5]}}, "backward": {"rev-vdW-DF2_zero_point_change_to_the_top_eV": 0.01, "rev-vdW-DF2_prefactor_over_the_top_at_300_°C_per_s": "1.6e+11", "log10_rate_constant_per_s": {"rev-vdW-DF2": [7.9, 8.4, 8.8], "r²SCAN+rVV10": [8.0, 8.5, 8.9], "optB88-vdW": [7.6, 8.2, 8.7], "RPBE": [5.3, 6.3, 7.0], "range": [2.7, 2.2, 1.9], "range_without_RPBE": [0.4, 0.3, 0.2]}}}, "in_rev-vdW-DF2": {"apart": {"Hf(N(CH3)2)N*": "Hf to 4 Hf and 1 N; N to 1 Hf (×2)", "HfN*": "Hf to 4 Hf and 1 N; N to 1 Hf", "N(CH3)2*": "N to 1 Hf"}, "along_the_path": {"before": {"eV_against_the_top_on_the_structures_mesh": -0.87, "parting_Hf1–N6_Å": 2.35, "bonded": "Hf to 4 Hf and 1 N; N to 1 Hf (×2)"}, "top": {"eV_against_the_top_on_the_structures_mesh": 0.0, "parting_Hf1–N6_Å": 3.29, "bonded": "Hf to 4 Hf and 1 N; N to 1 Hf (×2)"}, "after": {"eV_against_the_top_on_the_structures_mesh": -0.12, "parting_Hf1–N6_Å": 3.9, "bonded": "Hf to 4 Hf and 1 N; N to 2 Hf; N to 1 Hf"}}, "at_the_top": {"bonds_to_the_slab_Å": {"Hf1–N(s)": [2.12], "Hf1–Hf(s)": [3.0, 3.14, 3.2, 3.22], "N6–Hf(s)": [2.3], "N11–Hf(s)": [1.99]}, "own_bonds_Å": {"C2–N6": 1.45, "N6–C7": 1.46, "Hf1–N11": 1.88}, "bader_charge_e": -1.04, "bader_charges_e": {"Hf1": 1.11, "C2": 0.32, "N6": -1.17, "C7": 0.32, "N11": -1.42}, "work_function_eV": {"clean": 2.87, "with_it": 3.27}, "d_band_centre_of_the_bonded_atoms_when_clean_eV": 1.44, "largest_move_of_a_slab_atom_Å": 0.36, "wavenumbers_cm-1": "71i 63 100 106 123 151 176 187 247 272 273 310 483 597 759 903 1013 1064 1094 1118 1178 1363 1379 1387 1416 1429 1443 2558 2824 2864 2877 2921 2965", "structure_Å": "Hf1 0.00 0.00 2.11; C2 0.35 -3.04 2.93; H3 0.46 -3.90 3.62; H4 1.30 -2.90 2.37; H5 0.26 -2.14 3.61; N6 -0.77 -3.19 2.03; C7 -1.95 -3.44 2.86; H8 -2.23 -2.55 3.46; H9 -1.79 -4.28 3.56; H10 -2.82 -3.71 2.23; N11 0.74 1.72 2.15; Hf(s) 0.94 2.11 0.20; Hf(s) 2.01 -1.04 -0.07; Hf(s) -2.19 0.99 -0.03; Hf(s) -1.13 -2.13 0.02; N(s) -0.09 -0.02 0.00"}}, "run_times": ["a search for a fragment's poses with the learned potential PET-MAD (91 atoms): 618 s on 16 vCPUs (AMD EPYC).", "a search for a step's saddles with the learned potential PET-MAD (91 atoms): 1,011 s on 16 vCPUs (Intel Xeon).", "rev-vdW-DF2 search for a saddle and its ends in our DFT code, with the learned potential PET-MAD choosing the steps (91 atoms): 817 s on 16 vCPUs (AMD EPYC).", "rev-vdW-DF2 relaxation of a slab in our DFT code (80 atoms): 41 s on 16 vCPUs (AMD EPYC).", "rev-vdW-DF2 single point on a slab in our DFT code, with a search for lower electronic states, 3 runs (80 to 91 atoms): 50 to 702 s each on 16 vCPUs (AMD EPYC, Intel Xeon).", "r²SCAN+rVV10 single point on a slab in our DFT code, with a search for lower electronic states, 2 runs (80 to 91 atoms): 185 to 187 s each on 16 vCPUs (AMD EPYC).", "optB88-vdW single point on a slab in our DFT code, with a search for lower electronic states, 2 runs (80 to 91 atoms): 68 to 172 s each on 16 vCPUs (AMD EPYC, Intel Xeon).", "RPBE single point on a slab in our DFT code, with a search for lower electronic states, 2 runs (80 to 91 atoms): 60 to 152 s each on 16 vCPUs (AMD EPYC, Intel Xeon).", "searches for saddles and their ends with a learned potential, and not DFT (91 atoms): 25 s on one shared H100.", "rev-vdW-DF2 force constants of an adsorbate by finite differences in our DFT code, 2 runs (91 atoms): 728 to 1,265 s each on 16 vCPUs (Intel Xeon)."]}